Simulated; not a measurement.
{"formula": "La2AlSn2", "space_group": "Immm", "property": "relaxed structure and formation energy", "method": {"name": "r²SCAN", "program": "dft", "known_error": "On alloys and other crystals with few anions or none in our tests, it missed measured formation enthalpies by 0.05 eV per atom and volumes by 1.5% on average. Its competing phases and elements may have used any of our builds. Put on one zero, their energies agreed within 0.13 meV per atom in nine of ten, but about one magnetic run in fifty ended in another state."}, "notes": ["A learned potential took the relaxation's first steps, and DFT finished it. No distortion of lower symmetry was looked for, except any that an order of spins or orbitals brings, so the crystal may be unstable against one.", "The values with spin–orbit coupling rest on a further run, with no atom moved and the spins started along c. All the others leave it out.", "The hull is built from a list of measured and predicted phases of these elements, in the same method. Most of those were relaxed by a learned potential and then loosely by DFT, which in a few left the potential's cell as it was.", "The states at the Fermi level are averaged over about 0.1 eV.", "The formation energy is relative to double hcp La, fcc Al and grey Sn.", "Our list of phases has no other structure of this formula, so none was compared.", "r²SCAN puts grey tin, the reference for Sn, about 0.1 eV per atom too far below white tin, the metal (against the real difference in Mehl et al., arXiv:2010.07168). So a metal's formation energy can be about 0.1 eV too high for each Sn atom, as our fit to measured intermetallics also finds, with a wide scatter. That changes its energy above the hull only where elemental Sn is a competing phase."], "caution": "Some of these results are doubtful; see the notes after them.", "structure": {"cell": {"a": 4.492, "b": 6.621, "c": 9.706}, "sites": [["La", "4i", 0, 0, 0.2901], ["Al", "2b", 0, 0.5, 0.5], ["Sn", "4g", 0, 0.2698, 0]], "relaxed_in": "r²SCAN", "before_relaxation": {"source": "a guess, made by putting other elements into a structure that a learned potential had relaxed, and scaling its cell", "space_group": "Immm", "cell": {"a": 4.586, "b": 6.687, "c": 9.45}, "sites": [["La", "4i", 0, 0, 0.2876], ["Al", "2b", 0, 0.5, 0.5], ["Sn", "4g", 0, 0.2842, 0]]}}, "values": {"formation_energy_eV_per_atom": -0.712, "energy_above_hull_meV_per_atom": 69, "cohesive_energy_eV_per_atom": 4.31, "band_gap_eV": 0.0, "states_at_fermi_level_per_eV_per_atom": 0.39, "unenhanced_sommerfeld_coefficient_mJ_per_K2_per_mol_of_atoms": 0.93, "density_g_per_cm3": 6.24, "volume_Å3_per_atom": 28.86, "magnetic_order": "ferromagnetic", "kind_of_order_is_decided_in_this_method": true, "net_moment_μB_per_formula_unit": 0.61, "formation_energy_with_spin_orbit_eV_per_atom": -0.715, "band_gap_with_spin_orbit_eV": 0.0, "states_at_fermi_level_with_spin_orbit_per_eV_per_atom": 0.39, "dimensions_of_bonding": 3, "is_polar": false, "nearest_neighbours_Å": {"Al–Sn": 2.87, "La–Sn": 3.33}, "neighbours": {"La": "6 Sn (2 at 3.33 and 4 at 3.39 Å), 4 Al (2 at 3.60 and 2 at 3.89 Å) and 5 La at 4.08 Å", "Al": "4 Sn at 2.87 Å and 8 La (4 at 3.60 and 4 at 3.89 Å)", "Sn": "2 Al at 2.87 Å, 1 Sn at 3.05 Å and 6 La (2 at 3.33 and 4 at 3.39 Å)"}, "lowest_mixture_of_other_formulas": [{"formula": "LaAlSn", "space_group": "I4_1md", "share_of_atoms": 0.6, "formation_energy_eV_per_atom": -0.687, "structure_is_by_analogy": true}, {"formula": "LaSn", "space_group": "Cmcm", "share_of_atoms": 0.4, "formation_energy_eV_per_atom": -0.919, "structure_is_from": "the Materials Project"}], "energy_above_that_mixture_meV_per_atom": 69}, "notes_on_the_results": {"notes": ["DFT often gives a metal weak moments that the real one lacks, so this one's may not be real."]}, "run_times": {"relaxation_and_ground_state": ["The learned potential PET-MAD, first guess at the structure, which DFT may not use (5 atoms): 12 s on 4 vCPUs (Intel Xeon).", "r²SCAN single point, 9 runs: from 6 s (5 atoms, 72 k-points, spin-polarised) to 29 s (5 atoms, 256 k-points, spin-polarised, light settings) on 4 vCPUs (AMD EPYC), summing to 2.1 min.", "r²SCAN single point, 2 runs (10 atoms, 128 k-points, spin-polarised, light settings): 11 to 22 s each on 16 vCPUs (Intel Xeon).", "r²SCAN relaxation, 2 runs (5 atoms): 8 s (648 k-points, 4 steps) and 11 s (288 k-points, spin-polarised, 5 steps) on 16 vCPUs (AMD EPYC).", "r²SCAN relaxation (5 atoms, 288 k-points, 4 steps): 11 s on 4 vCPUs (AMD EPYC).", "r²SCAN single point with band energies (5 atoms, 648 k-points, bands at 244 k-points, spin-polarised): 14 s on 16 vCPUs (AMD EPYC).", "r²SCAN single point with density of states (5 atoms, 135 k-points, 1,080-point k-mesh for the density of states, spin-polarised): 12 s on 16 vCPUs (AMD EPYC).", "r²SCAN+SOC single point with density of states (5 atoms, 135 k-points, 1,080-point k-mesh for the density of states): 20 s on 16 vCPUs (AMD EPYC).", "Together these used 36 vCPU-minutes."]}}